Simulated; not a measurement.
{"formula": "Pt2Ga2Bi", "space_group": "I4/mmm", "property": "orbital make-up of the electronic states", "method": {"name": "r²SCAN, with Löwdin's projections of the states", "program": "our DFT code", "known_error": "In our tests on 61 crystals, our DFT code and VASP agreed within 0.05 eV on a centre and 1 point on a share nine times in ten, but another choice of orbitals often changes a share by 10 to 60% of itself, and typically moves a centre by 0.1 eV, or by 0.3 for an early metal's d and 0.7 for a metal's p."}, "notes": ["Our DFT code projects the states on free atoms' orbitals, made orthogonal by Löwdin's method, and our own script averages over energy, so counts and shares are approximate.", "A shell's centre is the mean energy of the middle 80% of its filled states, over all its element's atoms, and its marks are the means around their 10% and 90% points. Its count includes its share of the bonds, so a formally empty shell has one too.", "Energies are from the Fermi level, and states are counted down to −12 eV, or −17 for Ga 4s, Ga 4p, Bi 6s and Bi 6p. A shell may have gaps between its marks, so its centre is a mean and needn't be a level. Weight in a distant band can pull a mark far out, and the centre too.", "Densities of states are of both spins, and are converged to about 5%, except beside narrow peaks and in dips. Those at the Fermi level are averaged over about 0.1 eV, so beside a steep edge they take in its tail.", "The rest of the states lies in shells that aren't named, such as most elements' outer s, or in no orbital, as between the atoms. Most metals' empty p shells aren't projected on, so their neighbours' counts and shares take in part of that weight.", "These states are calculated without spin–orbit coupling, which would split Bi 6p and Pt 5d."], "values": {"filled_shells": {"Pt 5d": {"electrons_per_atom": 9.0, "centre_eV": -3.74, "lower_mark_eV": -5.5, "upper_mark_eV": -2.1}, "Ga 4s": {"electrons_per_atom": 1.1, "centre_eV": -7.44, "lower_mark_eV": -10.2, "upper_mark_eV": -2.3}, "Ga 4p": {"electrons_per_atom": 2.0, "centre_eV": null, "lower_mark_eV": null, "upper_mark_eV": -1.0}, "Bi 6s": {"electrons_per_atom": 1.9, "centre_eV": -10.73, "lower_mark_eV": -12.4, "upper_mark_eV": -3.6}, "Bi 6p": {"electrons_per_atom": 3.0, "centre_eV": -3.36, "lower_mark_eV": -6.4, "upper_mark_eV": -0.5}}, "states_at_the_fermi_level_per_eV_per_atom": 0.41, "mean_states_per_eV_per_atom_in_ranges_from_the_fermi_level": {"−1.5 to 0 eV": 0.39, "−0.3 to 0 eV": 0.39, "0 to 0.3 eV": 0.41, "0 to 1.5 eV": 0.36}, "shares_at_the_fermi_level_percent": {"Bi 6p": 31, "Pt 5d": 26, "Ga 4p": 24, "Ga 4s": 7, "Bi 6s": 2, "the rest": 11}, "states_at_the_fermi_level_per_eV_per_atom_of_its_element": {"Pt 5d": 0.27, "Ga 4s": 0.068, "Ga 4p": 0.24, "Bi 6s": 0.034, "Bi 6p": 0.64}}, "structure": {"cell": {"a": 3.896, "c": 12.275}, "sites": [["Pt", "4e", 0, 0, 0.3824], ["Ga", "4d", 0, 0.5, 0.25], ["Bi", "2a", 0, 0, 0]], "relaxed_in": "r²SCAN", "starting_structure": "a calculated one from the Alexandria database"}, "ground_state": {"method": "r²SCAN", "program": "our DFT code", "energy_above_hull_meV_per_atom": 114, "magnetic_order": "none"}, "notes_on_the_results": {"notes": ["Part of Ga 4p lies far down, among the s bands, which pull its lower mark down to −9.7 eV, and can pull its centre too, which comes out at −4.77 eV, so neither is given as a value.", "Within 1.5 eV of the Fermi level the density of states, per eV and atom and averaged over about 0.1 eV, is highest (0.49) at −1.40 eV. Within 1.5 eV of the Fermi level it is lowest (0.29) at −0.70 eV."]}, "run_times": {"this_property": ["Our DFT code, r²SCAN single point with density of states (5 atoms, 10×10×10 k-mesh, 18×18×18 k-mesh for the density of states): 12 s on 16 vCPUs (AMD EPYC)."]}}